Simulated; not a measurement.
{"formula": "NbCo2Ir", "space_group": "P4/mmm", "property": "electric field gradients and quadrupole couplings", "method": {"name": "r²SCAN", "program": "dft", "known_error": "These runs use the DFT code's usual PAW data, as the ground state did."}, "notes": ["The gradients are for atoms at rest. Vzz is the tensor's principal value of largest size. A coupling is the size of eQVzz/h, for the isotope's tabulated quadrupole moment Q (Stone, IAEA, INDC(NDS)-0833, 2021).", "Spin–orbit coupling is left out, which can move the gradients at and beside Ir. In our tests it moved some heavy elements' by next to nothing, and Bi's in Bi₂Se₃ by over half.", "The gradients are those of the magnetic state, whose order, uneven filling of the orbitals or slight distortion can give a site a gradient or an asymmetry that the structure's symmetry forbids. Where it makes a site's atoms differ, the largest is given. An NQR line leaves out the hyperfine field of that order, which would split it.", "The remaining notes are on the crystal's structure and ground state.", "r²SCAN puts the magnetic metals Cr, Fe and Co too low in energy beside many of their compounds, so one that has been made can seem unstable, most of all where that element is among its competing phases.", "r²SCAN can give a metal moments that are too large, or that the real one lacks, and can choose the wrong order."], "caution": "Some of these results are doubtful; see the notes after them.", "values": {"sites": {"Nb": {"Vzz_1e21_V_per_m2": 2.62, "asymmetry": 0.0, "isotope": "93Nb", "quadrupole_coupling_size_MHz": 20.2, "highest_NQR_line_MHz": 3.37}, "Co": {"Vzz_1e21_V_per_m2": -2.39, "asymmetry": 0.42, "isotope": "59Co", "quadrupole_coupling_size_MHz": 24.2, "highest_NQR_line_MHz": 5.1}, "Ir": {"Vzz_1e21_V_per_m2": -5.43, "asymmetry": 0.0, "Vzz_axis": "along c", "isotope": "191Ir", "quadrupole_coupling_size_MHz": 107, "highest_NQR_line_MHz": 53.6}}}, "structure": {"cell": {"a": 3.757, "c": 3.697}, "sites": [["Nb", "1a", 0, 0, 0], ["Co", "2e", 0, 0.5, 0.5], ["Ir", "1c", 0.5, 0.5, 0]], "relaxed_in": "r²SCAN", "starting_structure": "a calculated one from the Alexandria database"}, "ground_state": {"method": "r²SCAN", "program": "dft", "energy_above_hull_meV_per_atom": 52, "magnetic_order": "ferromagnetic"}, "notes_on_the_results": {"notes": ["By Löwdin's projections in the DFT code, Ir's d orbitals hold 7.99 electrons, and dxy + dx²−y² − (dxz + dyz)/2 − dz² is −0.03, with z along the axis of Vzz. These counts move charge from anions to cations, so they compare only between sites with like neighbours, and to about 0.03 electron. A positive imbalance makes Vzz more positive, but uneven p orbitals, which aren't counted, often outweigh it.", "The gradient at Ir is less sure than the known error says.", "At Nb and Co, a coarser mesh of k-points may change the gradient by up to a quarter, or by 0.04 × 10²¹ V/m² where it is small."]}, "run_times": {"this_property": ["r²SCAN single point with electric field gradients (4 atoms, 18,522 k-points, spin-polarised): 57 s on 16 vCPUs (Intel Xeon).", "r²SCAN single point with electric field gradients on a coarser k-mesh as a check (4 atoms, 7,260 k-points, spin-polarised): 68 s on 4 vCPUs (Intel Xeon).", "r²SCAN single point (4 atoms, 4,800 k-points, spin-polarised): 59 s on 4 vCPUs (AMD EPYC).", "Together these used 24 vCPU-minutes."]}}